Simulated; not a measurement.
{"material": "amorphous SiO₂/largely crystalline HfO₂ with an oxide layer of Ca, at 3.6×10¹⁴ cations/cm²", "family": "thinner and thicker dipole layers between amorphous silica and largely crystalline hafnia", "design": {"dopant": "Ca", "codopant": null, "share": 50, "cations": 4}, "added_cations_1e14_per_cm2": {"Ca": 3.63}, "method": "Learned potentials made this structure. NEP89 quenched the two films, and PET-MAD relaxed them, and then, with every mass set to 25 u, melted the middle of the stack at 5000 K, held it at 3200 K for 4.5 ps, cooled it to 1400 K in 9 ps and then to 100 K, and relaxed it. r²SCAN at 500 eV (PAW, Γ point, dipole correction) then relaxed it for up to 12 steps, towards 0.12 eV/Å. Atoms tagged 0 stayed where the potentials put them, and those tagged 2 moved as one body. The undoped stacks' and crystalline oxides' values were calculated beforehand in the DFT code, with the same PAW files. A threshold shift is the vacuum step of a blank, which is the same stack with a layer of HfO₂, less this stack's. The blank's layer has as many cations as this one. What HSE06 adds to the blank is taken from a blank with eight. No cell was tested for whether bonds still join the silica to the hafnia.", "check_against_measurements": "At this dose the method failed its check. With La, Al and Y, mean shifts from the blank were 0.165 V off, where predicting no shift gives 0.166, though the three came out in the measured order. From the stack with no layer, which wasn't the check's zero, they were 0.05 V off. The measured values were interpolated or scaled from other doses, and the other elements and quantities are unchecked at this one. No measured shift was compared for Ca.", "limits": "There is no silicon channel, gate metal or fixed charge, and the layer was put at the interface by hand. The potentials have no explicit long-range electrostatics. PET-MAD's energies favour large dipoles more than r²SCAN's do, so it probably exaggerates differences between layers. The slab's free faces can set its gap. The melt's height is fixed by an assumed volume for each oxide, which the added thickness mostly repeats.", "note": "This is one small glass. Its step scatters from glass to glass by 0.6 to 1.2 V, depending on the layer, so only the mean of many is a prediction. A state's shares are as the DFT code divides it among the atoms, and another division would give other shares.", "zero_of_the_shifts": "The blank only adds HfO₂ to HfO₂, which should shift nothing, yet its vacuum step lies 0.21 ± 0.05 V from that of the stack with no layer, for an unknown cause. So the zero of these shifts is unsure by about that much, and those from the blank were mostly more negative than the measured ones.", "threshold_shift_of_all_cells_V": {"mean": -0.455, "standard_error": 0.08, "cells": 128, "mean_from_the_stack_with_no_layer": -0.241}, "r2SCAN": {"vacuum_step_hafnia_less_silica_eV": -0.924, "slab_gap_eV": 4.33, "highest_filled_state_shares": {"O": 0.94, "Si": 0.01, "Hf": 0.04, "Ca": 0.02}, "lowest_empty_state_shares": {"O": 0.42, "Si": 0.0, "Hf": 0.57, "Ca": 0.0}, "threshold_shift_V": -0.45, "largest_force_left_eV_per_angstrom": 0.077, "dopants": {"Ca": {"effective_coordination_number": 4.62, "oxygen_bond_angstrom": 2.325, "share_of_its_oxygens_on_Si": 0.29, "share_of_its_oxygens_on_Hf": 0.88}}, "Si_O_Si_bridges": 44, "oxygens_on_one_Si": 8, "O_O_bonds": 0}, "structure_from_the_learned_potentials": {"cell_angstrom": [10.5, 10.5, 28.0], "elements": "O O O O Si O Si O O O O O Si O O Si Si Si O Si Si O O O Si O Si O O Si O O O Si O O O O O Si Si O O Si O O O O O Si Si O O O O O O Si Si O Si O O O Si Si O O Si O O Si O Hf Hf O O O O O O O O O O O O Hf O O Hf Hf O O O Hf Hf O O Hf O Hf Hf O Hf Hf Hf Hf O O Hf O Hf O O O O O O O O O O Hf O O O O Hf Hf Hf Hf O O O O Hf O Hf O O Hf O O O O Ca Ca Ca Ca O O", "tags": "01001111001000010100011011110001001000001110110010001011111100011010110121211222221112211222122211121112112111222212111121112122211212222221211111111111", "positions_angstrom": [[7.958, 3.794, 7.815], [6.196, 8.647, 10.198], [5.118, 6.359, 5.515], [9.864, 5.05, 6.264], [2.898, 9.722, 9.718], [0.822, 2.852, 9.963], [3.28, 4.675, 11.016], [9.578, 0.885, 14.14], [9.252, 0.925, 7.967], [0.346, 1.408, 5.834], [4.78, 4.566, 11.595], [6.62, 9.999, 7.829], [1.799, 3.466, 8.778], [5.679, 4.941, 7.604], [5.818, 0.955, 5.656], [0.059, 7.851, 12.188], [1.825, 1.175, 6.511], [6.928, 9.585, 11.306], [1.164, 7.209, 6.722], [4.845, 2.131, 6.207], [5.746, 4.946, 5.971], [6.517, 3.818, 9.879], [6.829, 2.971, 12.378], [1.703, 10.051, 6.517], [0.941, 1.365, 10.601], [4.108, 7.643, 13.059], [7.974, 6.815, 11.898], [7.414, 8.319, 12.284], [5.318, 7.782, 7.845], [0.31, 5.913, 7.296], [3.46, 8.271, 6.17], [2.266, 4.05, 12.08], [8.858, 8.914, 8.996], [5.643, 9.071, 8.778], [2.966, 8.894, 11.103], [2.117, 8.838, 8.595], [7.311, 4.863, 5.506], [4.976, 3.59, 5.455], [1.847, 2.175, 7.799], [2.095, 8.552, 6.997], [9.417, 7.507, 9.528], [10.162, 9.369, 12.562], [7.821, 0.162, 10.467], [9.296, 1.217, 6.337], [9.407, 6.805, 12.693], [3.146, 3.965, 9.546], [4.357, 10.012, 9.096], [9.771, 6.56, 8.322], [8.242, 6.738, 10.314], [6.4, 3.652, 8.288], [5.002, 7.804, 6.245], [8.697, 2.614, 5.761], [0.144, 7.731, 10.567], [8.28, 0.032, 5.788], [10.335, 0.316, 10.104], [7.41, 0.833, 15.647], [3.024, 6.292, 10.932], [8.994, 0.003, 9.3], [9.063, 0.829, 15.679], [1.505, 7.448, 12.798], [6.719, 10.214, 6.192], [3.318, 1.574, 5.933], [5.481, 2.404, 7.717], [0.788, 1.351, 12.216], [0.265, 0.214, 13.272], [8.514, 4.124, 6.319], [2.332, 0.674, 10.122], [6.064, 8.851, 5.567], [6.344, 4.122, 11.461], [6.084, 7.899, 15.02], [1.253, 4.799, 8.028], [2.911, 7.528, 11.952], [6.292, 2.422, 20.721], [3.302, 9.21, 18.253], [7.756, 2.419, 22.114], [4.982, 0.691, 18.958], [5.365, 2.385, 16.99], [1.038, 5.922, 20.725], [1.039, 9.426, 20.721], [1.041, 2.425, 20.731], [9.014, 9.435, 20.524], [3.803, 7.676, 22.48], [9.603, 2.159, 16.49], [4.806, 5.904, 16.772], [4.823, 9.457, 16.961], [6.609, 4.168, 22.543], [3.766, 9.436, 20.525], [2.613, 0.442, 15.61], [10.314, 0.671, 18.934], [3.801, 4.174, 22.491], [5.179, 7.67, 21.015], [7.761, 5.919, 22.113], [10.175, 5.84, 16.734], [1.364, 7.675, 22.533], [9.017, 2.423, 20.532], [5.173, 0.672, 21.013], [9.131, 5.798, 18.316], [2.776, 0.908, 17.658], [5.963, 10.314, 12.362], [10.423, 0.675, 21.016], [4.365, 0.212, 14.644], [5.203, 9.162, 13.798], [5.991, 7.679, 17.06], [6.614, 7.67, 22.539], [6.3, 4.373, 17.112], [6.235, 0.458, 17.352], [7.761, 9.424, 22.11], [2.511, 3.772, 14.044], [7.887, 3.918, 18.208], [9.62, 10.004, 16.439], [2.511, 5.922, 22.11], [6.288, 9.421, 20.725], [2.51, 2.423, 22.119], [9.048, 4.174, 22.487], [7.789, 0.89, 18.482], [1.357, 0.672, 22.542], [1.89, 2.289, 15.226], [7.316, 6.271, 17.542], [4.859, 7.654, 18.832], [6.82, 4.293, 15.299], [9.048, 0.672, 22.488], [2.378, 7.347, 18.182], [10.316, 4.094, 18.878], [3.57, 5.791, 18.419], [6.606, 0.672, 22.539], [2.633, 4.045, 17.988], [3.799, 0.675, 22.487], [1.36, 4.176, 22.545], [10.426, 7.675, 21.012], [9.157, 2.38, 18.47], [9.136, 9.574, 18.356], [10.425, 4.172, 21.019], [2.207, 9.215, 16.549], [9.016, 5.925, 20.528], [9.053, 7.676, 22.481], [3.768, 5.92, 20.527], [2.51, 9.427, 22.109], [3.766, 2.427, 20.533], [5.173, 4.168, 21.018], [1.92, 5.255, 15.106], [6.29, 5.918, 20.728], [3.84, 2.439, 18.407], [7.287, 9.088, 17.667], [6.966, 5.588, 12.175], [4.372, 3.743, 14.272], [1.487, 10.198, 14.155], [1.196, 7.248, 15.982], [5.482, 5.657, 14.143], [0.806, 3.898, 16.628], [6.124, 2.316, 14.297], [5.024, 4.219, 18.917], [9.87, 7.73, 18.803]]}, "structure_after_r2SCAN": {"cell_angstrom": [10.5, 10.5, 28.0], "elements": "O O O O Si O Si O O O O O Si O O Si Si Si O Si Si O O O Si O Si O O Si O O O Si O O O O O Si Si O O Si O O O O O Si Si O O O O O O Si Si O Si O O O Si Si O O Si O O Si O Hf Hf O O O O O O O O O O O O Hf O O Hf Hf O O O Hf Hf O O Hf O Hf Hf O Hf Hf Hf Hf O O Hf O Hf O O O O O O O O O O Hf O O O O Hf Hf Hf Hf O O O O Hf O Hf O O Hf O O O O Ca Ca Ca Ca O O", "tags": "01001111001000010100011011110001001000001110110010001011111100011010110121211222221112211222122211121112112111222212111121112122211212222221211111111111", "positions_angstrom": [[7.958, 3.794, 7.815], [6.192, 8.682, 10.218], [5.118, 6.359, 5.515], [9.864, 5.05, 6.264], [2.906, 9.704, 9.73], [0.842, 2.834, 9.98], [3.309, 4.622, 11.038], [9.683, 0.659, 14.211], [9.252, 0.925, 7.967], [0.346, 1.408, 5.834], [4.811, 4.504, 11.612], [6.62, 9.999, 7.829], [1.799, 3.466, 8.778], [5.679, 4.941, 7.604], [5.818, 0.955, 5.656], [0.105, 7.764, 12.167], [1.825, 1.175, 6.511], [6.943, 9.578, 11.348], [1.164, 7.209, 6.722], [4.845, 2.131, 6.207], [5.746, 4.946, 5.971], [6.527, 3.785, 9.875], [6.856, 2.897, 12.371], [1.703, 10.051, 6.517], [0.965, 1.348, 10.632], [4.172, 7.586, 13.03], [7.98, 6.752, 11.91], [7.35, 8.237, 12.332], [5.318, 7.782, 7.845], [0.31, 5.913, 7.296], [3.46, 8.271, 6.17], [2.318, 3.975, 12.106], [8.858, 8.914, 8.996], [5.643, 9.071, 8.778], [2.972, 8.846, 11.093], [2.117, 8.838, 8.595], [7.311, 4.863, 5.506], [4.976, 3.59, 5.455], [1.847, 2.175, 7.799], [2.095, 8.552, 6.997], [9.411, 7.502, 9.529], [10.22, 9.288, 12.514], [7.856, 0.137, 10.505], [9.296, 1.217, 6.337], [9.424, 6.75, 12.676], [3.153, 3.943, 9.548], [4.357, 10.012, 9.096], [9.771, 6.56, 8.322], [8.221, 6.759, 10.322], [6.4, 3.652, 8.288], [5.002, 7.804, 6.245], [8.697, 2.614, 5.761], [0.16, 7.665, 10.545], [8.28, 0.032, 5.788], [10.356, 0.317, 10.105], [7.535, 0.458, 15.703], [3.08, 6.239, 10.923], [9.011, 0.002, 9.313], [9.188, 0.488, 15.749], [1.546, 7.342, 12.764], [6.719, 10.214, 6.192], [3.318, 1.574, 5.933], [5.481, 2.404, 7.717], [0.845, 1.27, 12.26], [0.371, 0.071, 13.289], [8.514, 4.124, 6.319], [2.35, 0.658, 10.138], [6.064, 8.851, 5.567], [6.366, 4.053, 11.465], [6.186, 7.504, 15.064], [1.253, 4.799, 8.028], [2.962, 7.477, 11.944], [6.454, 2.01, 20.807], [3.487, 8.863, 18.302], [7.919, 2.008, 22.2], [5.116, 0.259, 19.03], [5.532, 1.992, 17.096], [1.201, 5.511, 20.811], [1.202, 9.015, 20.807], [1.204, 2.014, 20.817], [9.177, 9.024, 20.61], [3.966, 7.264, 22.566], [9.74, 1.792, 16.584], [4.986, 5.498, 16.834], [4.999, 9.05, 17.028], [6.772, 3.756, 22.629], [3.929, 9.025, 20.611], [2.736, 0.106, 15.638], [10.481, 0.263, 19.011], [3.964, 3.762, 22.577], [5.342, 7.259, 21.101], [7.924, 5.508, 22.199], [10.354, 5.429, 16.829], [1.527, 7.263, 22.619], [9.18, 2.011, 20.618], [5.336, 0.261, 21.099], [9.294, 5.388, 18.397], [2.944, 0.561, 17.69], [6.075, 10.294, 12.49], [10.586, 0.264, 21.102], [4.521, -0.164, 14.75], [5.446, 8.872, 13.838], [6.168, 7.279, 17.117], [6.777, 7.259, 22.625], [6.469, 3.967, 17.188], [6.398, 0.062, 17.428], [7.924, 9.012, 22.196], [2.592, 3.456, 14.038], [8.062, 3.518, 18.273], [9.753, 9.653, 16.49], [2.674, 5.511, 22.196], [6.451, 9.01, 20.811], [2.672, 2.012, 22.205], [9.211, 3.763, 22.573], [7.949, 0.485, 18.564], [1.52, 0.261, 22.628], [2.026, 1.973, 15.269], [7.497, 5.868, 17.587], [5.056, 7.244, 18.905], [6.914, 3.861, 15.354], [9.211, 0.26, 22.574], [2.585, 6.979, 18.228], [10.487, 3.682, 18.962], [3.766, 5.416, 18.501], [6.768, 0.261, 22.625], [2.824, 3.669, 18.088], [3.962, 0.264, 22.573], [1.523, 3.765, 22.631], [10.589, 7.264, 21.098], [9.325, 1.981, 18.564], [9.297, 9.18, 18.424], [10.588, 3.76, 21.105], [2.362, 8.877, 16.592], [9.178, 5.514, 20.614], [9.216, 7.265, 22.567], [3.931, 5.508, 20.613], [2.673, 9.015, 22.195], [3.929, 2.016, 20.619], [5.336, 3.757, 21.104], [2.128, 4.922, 15.177], [6.453, 5.507, 20.814], [4.015, 2.054, 18.496], [7.459, 8.69, 17.718], [7.016, 5.498, 12.186], [4.451, 3.35, 14.203], [1.604, 9.995, 14.121], [1.365, 6.877, 16.116], [5.593, 5.254, 14.256], [1.003, 3.512, 16.719], [6.234, 1.948, 14.214], [5.209, 3.827, 18.998], [10.028, 7.331, 18.872]]}, "run_times": ["melt and quench of 2 cells with the learned potential PET-MAD, 64 runs (152 atoms): 1,801 to 5,402 s each on 4 vCPUs (AMD EPYC, Intel Xeon).", "r²SCAN relaxation, 128 runs (152 atoms): 85 to 883 s each on 16 vCPUs (AMD EPYC, Intel Xeon).", "HSE06 single point, 4 runs (152 atoms): 352 to 643 s each on 16 vCPUs (AMD EPYC, Intel Xeon)."]}